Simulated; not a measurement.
{"formula": "Zr4InBi2", "space_group": "I-42d", "property": "orbital make-up of the electronic states", "method": {"name": "r²SCAN, with Löwdin's projections of the states", "program": "our DFT code", "known_error": "In our tests on 61 crystals, our DFT code and VASP agreed within 0.05 eV on a centre and 1 point on a share nine times in ten, but another choice of orbitals often changes a share by 10 to 60% of itself, and typically moves a centre by 0.1 eV, or by 0.3 for an early metal's d and 0.7 for a metal's p."}, "notes": ["Our DFT code projects the states on free atoms' orbitals, made orthogonal by Löwdin's method, and our own script averages over energy, so counts and shares are approximate.", "A shell's centre is the mean energy of the middle 80% of its filled states, over all its element's atoms, and its marks are the means around their 10% and 90% points. Its count includes its share of the bonds, so a formally empty shell has one too.", "Energies are from the Fermi level, and states are counted down to −17 eV. A shell may have gaps between its marks, so its centre is a mean and needn't be a level. Weight in a distant band can pull a mark far out, and the centre too.", "Densities of states are of both spins, and are converged to about 5%, except beside narrow peaks and in dips. Those at the Fermi level are averaged over about 0.1 eV, so beside a steep edge they take in its tail.", "The rest of the states lies in shells that aren't named, such as most elements' outer s, or in no orbital, as between the atoms. Most metals' empty p shells aren't projected on, so their neighbours' counts and shares take in part of that weight.", "These states are calculated without spin–orbit coupling, which would split Bi 6p and In 5p."], "values": {"filled_shells": {"Zr 4d": {"electrons_per_atom": 3.1, "centre_eV": -1.7, "lower_mark_eV": -5.1, "upper_mark_eV": -0.2}, "In 5s": {"electrons_per_atom": 1.2, "centre_eV": -5.99, "lower_mark_eV": -6.6, "upper_mark_eV": -3.7}, "In 5p": {"electrons_per_atom": 2.5, "centre_eV": -1.98, "lower_mark_eV": -4.4, "upper_mark_eV": -0.9}, "Bi 6s": {"electrons_per_atom": 1.6, "centre_eV": -11.68, "lower_mark_eV": -12.1, "upper_mark_eV": -10.2}, "Bi 6p": {"electrons_per_atom": 3.5, "centre_eV": -3.38, "lower_mark_eV": -4.9, "upper_mark_eV": -1.9}}, "states_at_the_fermi_level_per_eV_per_atom": 0.79, "mean_states_per_eV_per_atom_in_ranges_from_the_fermi_level": {"−1.5 to 0 eV": 0.83, "−0.3 to 0 eV": 0.9, "0 to 0.3 eV": 0.5, "0 to 1.5 eV": 0.66}, "shares_at_the_fermi_level_percent": {"Zr 4d": 86, "In 5p": 5, "Bi 6p": 4, "the rest": 6}, "states_at_the_fermi_level_per_eV_per_atom_of_its_element": {"Zr 4d": 1.19, "In 5s": 0.014, "In 5p": 0.26, "Bi 6s": 0.008, "Bi 6p": 0.1}}, "structure": {"cell": {"a": 8.753, "c": 8.805}, "sites": [["Zr", "16e", 0.0762, 0.1756, 0.2956], ["In", "4a", 0, 0, 0], ["Bi", "8d", 0.3765, 0.25, 0.125]], "relaxed_in": "r²SCAN", "starting_structure": "a calculated one from the Alexandria database"}, "ground_state": {"method": "r²SCAN", "program": "our DFT code", "energy_above_hull_meV_per_atom": 80, "magnetic_order": "none"}, "notes_on_the_results": {"notes": ["Within 1.5 eV of the Fermi level the density of states, per eV and atom and averaged over about 0.1 eV, is highest (1.05) at −0.55 eV. It stays above half of that from −0.78 to +0.13 eV. Within 1.5 eV of the Fermi level it is lowest (0.24) at −0.85 eV."]}, "run_times": {"this_property": ["Our DFT code, r²SCAN single point with density of states (14 atoms, 6×6×6 k-mesh, 11×11×11 k-mesh for the density of states): 50 s on 16 vCPUs (AMD EPYC)."]}}